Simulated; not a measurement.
{"formula": "Mn3Rh", "space_group": "Pm-3m", "property": "relaxed structure and formation energy", "method": {"name": "r²SCAN", "program": "dft", "known_error": "On magnetic metals in our tests, it missed measured formation enthalpies by 0.08 eV per atom and volumes by 2% on average."}, "notes": ["A learned potential took the relaxation's first steps, and DFT finished it. No distortion of lower symmetry was looked for, except any that an order of spins or orbitals brings, so the crystal may be unstable against one.", "The hull is built from a list of measured and predicted phases of these elements, in the same method. Most of those were relaxed by a learned potential and then loosely by DFT, which in a few left the potential's cell as it was.", "In our tests the cohesive energies of 22 transition metals missed by 0.4 eV per atom on average, and a compound carries its elements' errors in proportion.", "The states at the Fermi level are averaged over about 0.1 eV.", "The formation energy is relative to antiferromagnetic δ-Mn (lower in r²SCAN than its usual form) and fcc Rh.", "r²SCAN can give a metal moments that are too large, or that the real one lacks, and can choose the wrong order.", "r²SCAN's large moments on Mn made several metals' volumes over 5% too large in our tests."], "caution": "Some of these results are doubtful; see the notes after them.", "values": {"formation_energy_eV_per_atom": -0.332, "energy_above_hull_meV_per_atom": 0, "cohesive_energy_eV_per_atom": 4.11, "band_gap_eV": 0.0, "states_at_fermi_level_per_eV_per_atom": 0.36, "unenhanced_sommerfeld_coefficient_mJ_per_K2_per_mol_of_atoms": 0.85, "density_g_per_cm3": 7.91, "volume_Å3_per_atom": 14.05, "magnetic_order": "ferrimagnetic", "kind_of_order_is_decided_in_this_method": true, "net_moment_μB_per_formula_unit": 3.87, "dimensions_of_bonding": 3, "is_polar": false, "nearest_neighbours_Å": {"Mn–Mn": 2.71, "Mn–Rh": 2.71}, "neighbours": {"Mn": "8 Mn at 2.71 Å and 4 Rh at 2.71 Å [cuboctahedron]", "Rh": "12 Mn at 2.71 Å [cuboctahedron]"}, "shortest_distances_of_other_pairs_Å": {"Rh–Rh": 3.83}, "lowest_mixture_of_other_formulas": [{"formula": "Mn2Rh", "space_group": "Cmcm", "share_of_atoms": 0.75, "formation_energy_eV_per_atom": -0.39, "structure_is_from": "Alexandria"}, {"formula": "Mn", "share_of_atoms": 0.25}], "energy_above_that_mixture_meV_per_atom": -39}, "structure": {"cell": {"a": 3.83}, "sites": [["Mn", "3c", 0, 0.5, 0.5], ["Rh", "1a", 0, 0, 0]], "relaxed_in": "r²SCAN", "before_relaxation": {"source": "a measured one from the Crystallography Open Database", "space_group": "Pm-3m", "cell": {"a": 3.813}, "sites": [["Mn", "3c", 0, 0.5, 0.5], ["Rh", "1a", 0, 0, 0]]}}, "measured": ["Measured at an unlisted temperature: a = 3.813 Å (Barberon et al., Bulletin de la Societe Chimique de France, page 2329, 1969; COD 1523211). The relaxed volume is 1.3% larger."], "notes_on_the_results": {"notes": ["Learned potentials relaxed some other structures of this formula and put them higher, and DFT didn't calculate them. The nearest are in space groups Fm-3m, Pm-3n and P6_3/mmc, and are estimated to lie about 95, 105 and 265 meV per atom higher.", "The relaxed crystal is itself among the listed phases, one from the Materials Project, and the Materials Project or the COD lists a sample in its space group.", "A non-collinear magnetic order, of which none was calculated, is likely to be lower.", "In its magnetic order, a distortion strains the crystal by up to 2.4%, which is averaged out in the structure that is given."]}, "run_times": {"relaxation_and_ground_state": ["r²SCAN single point, 9 runs (spin-polarised): from 4 s (4 atoms, 686 k-points, light settings) to 58 s (8 atoms, 432 k-points, light settings) on 4 vCPUs, summing to 2.7 min.", "r²SCAN relaxation, 5 runs (4 atoms, spin-polarised): from 27 s (686 k-points, 2 steps) to 2.6 min (3,718 k-points, 3 steps) on 4 vCPUs (Intel Xeon), summing to 5.7 min.", "r²SCAN relaxation (8 atoms, 7×7×7 k-mesh, spin-polarised, 7 steps): 31 s on 16 vCPUs (Intel Xeon 6975P-C).", "r²SCAN single point with band energies (4 atoms, 3,718 k-points, bands at 322 k-points, spin-polarised): 31 s on 16 vCPUs (AMD EPYC).", "Together these used 50 vCPU-minutes."]}}